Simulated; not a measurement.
{"formula": "AgCoCl4", "space_group": "P2/c", "property": "electric field gradients and quadrupole couplings", "method": {"name": "r²SCAN+U+rVV10 (U = 2.3 eV on Co)", "program": "dft", "known_error": "In our tests on 74 crystals, none a known magnet or with a U, 83 quadrupole couplings lay typically 10% from the measured ones, but small ones can be far off, and in four salts with nearly degenerate d orbitals Fe's Mössbauer splittings were mostly 1.6 to 3 times too large."}, "notes": ["The gradients are for atoms at rest. Vzz is the tensor's principal value of largest size. A coupling is the size of eQVzz/h, for the isotope's tabulated quadrupole moment Q (Stone, IAEA, INDC(NDS)-0833, 2021). A site's number counts its element's sites in the structure's order.", "The gradients are those of the magnetic state, whose order, uneven filling of the orbitals or slight distortion can give a site a gradient or an asymmetry that the structure's symmetry forbids. Where it makes a site's atoms differ, the largest is given. An NQR line leaves out the hyperfine field of that order, which would split it.", "The remaining notes are on the crystal's structure and ground state.", "r²SCAN+U+rVV10 can choose the wrong magnetic order, or give one to a crystal that really has none.", "With a U, an order of the d orbitals can distort a crystal far more than it really does."], "caution": "Some of these results are doubtful; see the notes after them.", "structure": {"cell": {"a": 6.033, "b": 3.672, "c": 12.725, "beta": 108.53}, "sites": [["Ag", "2a", 0, 0, 0], ["Co", "2e", 0, 0.4333, 0.25], ["Cl", "4g", 0.2296, 0.069, 0.8674], ["Cl", "4g", 0.252, 0.4142, 0.1367]], "relaxed_in": "r²SCAN+U+rVV10 (U = 2.3 eV on Co)", "starting_structure": "a calculated one from the Alexandria database"}, "values": {"sites": {"Ag": {"Vzz_1e21_V_per_m2": -7.65, "asymmetry": 0.22}, "Co": {"Vzz_1e21_V_per_m2": 8.98, "asymmetry": 0.06, "isotope": "59Co", "quadrupole_coupling_size_MHz": 91.2, "highest_NQR_line_MHz": 19.5}, "Cl1": {"Vzz_1e21_V_per_m2": 6.18, "asymmetry": 0.66, "Vzz_axis": "at 66° to its shortest bond (to Co)", "isotope": "35Cl", "quadrupole_coupling_size_MHz": 12.2, "highest_NQR_line_MHz": 6.54}, "Cl2": {"Vzz_1e21_V_per_m2": 10.5, "asymmetry": 0.91, "Vzz_axis": "towards a neighbouring Ag", "isotope": "35Cl", "quadrupole_coupling_size_MHz": 20.7, "highest_NQR_line_MHz": 11.7}}}, "ground_state": {"method": "r²SCAN+U+rVV10", "program": "dft", "energy_above_hull_meV_per_atom": 16, "magnetic_order": "antiferromagnetic"}, "notes_on_the_results": {"notes": ["By Löwdin's projections, Cl1's p orbital along the axis of Vzz holds 1.77 electrons, and the two across it 1.87 each on average; Cl2's p orbital along the axis of Vzz holds 1.72 electrons, and the two across it 1.89 each on average. These counts move charge from anions to cations, so they compare only between sites with like neighbours, and to about 0.03 electron. In our tests an imbalance of under 0.2 electron followed the gradient poorly.", "Where the asymmetry is near 1, Vzz's sign and axis say little.", "The remaining notes are on the crystal's structure and ground state.", "The crystal's relaxation began in space group P-42c with 12 atoms in the primitive cell, and didn't keep that symmetry.", "The electrons with a U may settle in several states, and this is the lowest that a search found in this cell.", "The crystal has moments on Ag, which has no U, and in our tests on such compounds the gap in r²SCAN+U+rVV10 was typically a third of HSE06's."]}, "run_times": {"this_property": ["r²SCAN+U+rVV10 single point with electric field gradients (24 atoms, 72 k-points, spin-polarised): 83 s on 16 vCPUs (Intel Xeon).", "r²SCAN+U+rVV10 single point (24 atoms, 72 k-points, spin-polarised): 59 s on 16 vCPUs (Intel Xeon).", "Together these used 38 vCPU-minutes."]}}